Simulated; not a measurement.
{"film": "amorphous In–Ga–Zn oxide (In:Ga:Zn = 3:2:1)", "defect": "one H in an oxygen vacancy", "method": "Plane-wave PAW DFT in VASP 6.6.1, with the potentials In_d, Ga_d_GW, Zn, O and H, at 450 eV, in a periodic amorphous cell of about 72 metal atoms, made self-consistent at the one k-point (¼, ¼, ¼). Each run begins with a rough one in PBEsol, which in a charged cell gives a BRMIX warning, as it starts from neutral atoms. Every run is a single point at a structure that r²SCAN relaxed in our DFT code, in a cell that a learned potential had quenched. A defect's structure is a minimum from a search about one site. It needn't be the lowest there, nor its charge the stable one. The cell has one defect for about 100 O, and a uniform background cancels any charge. Its O are matched to the perfect film's by the least movement, which also names any vacant site, and a distance from the defect is from the nearest of that site and its H. r²SCAN and LAK are meta-GGAs, and HSE06 is a screened hybrid. A shift is a core electron's binding energy, as XPS sees it, less its element's mean in the perfect cell. An initial-state shift has no hole, and is that of the depth of r²SCAN's 1s level, for the metals too. A shift with the hole comes from the cost in total energy of taking an electron from one atom's O 1s, In 3d, Ga 2p or Zn 2p shell and out of the cell, while the valence electrons relax, without spin, and the atoms and the other core electrons are held. That cost less the 1s level's depth is set against its mean over eight O, or two atoms of that metal, drawn at random from the perfect cell, and the difference is added to the initial-state shift. A defect's cell is aligned with the perfect one on the levels of the half of the atoms that lie furthest from the defect. The atoms described are any hydroxyl's O, the nearest metal to any H on metal and, where electrons are trapped, the nearby metal or pair of metals whose spheres gain most s electrons in r²SCAN. Beside an H, those must also match the metals that hold the electrons in our DFT code. If that leaves no O or no metal, the most changed one is added, which is that within 4 Å whose 1s level the defect moves most, up or down. In, Ga and Zn count as bonded to O within 2.65, 2.35 and 2.5 Å, and to H within 2.45, 2.2 and 2.25, and H to O within 1.3.", "film's_making": "The film is modelled by 8 cubic, periodic and stoichiometric cells of 174 atoms, with no surface and no hydrogen of their own. A learned potential cooled each from a melt, at 10 K/ps from 1,900 to 700 K, at no pressure. r²SCAN relaxed the cells to zero pressure, though a cube keeps a shear stress of about 1 GPa, and aged them: it put a vacancy (neutral, and +2) or a proton at each O, or a hydride beside each metal atom, relaxed, undid that and relaxed again, and kept any form that was over 0.04 eV lower with no O–O or metal–metal bond. A wider search can still find lower ones. A sputtered or ALD film isn't made so, and its structure may differ.", "known_errors": "An initial-state shift can have the wrong sign beside a defect: in our first 450 or so defects, r²SCAN's hole added 0.4 to 1.0 eV at a hydroxyl, and took 0.3 to 1.0 eV from a metal with trapped electrons, 0.2 ± 0.1 from a hydride's metal and 0.1 ± 0.2 from an O beside a vacancy. Beside a charged defect that was alone, with no free carriers, the shifts would be roughly 0.2 eV higher for each positive charge and lower for each negative one, which can be 100% of them, and that isn't added. The few drawn atoms leave the zero of the shifts with a hole unsure by about 0.04 eV, or 8% of a shift of 0.5 eV. In five defects' cells, a cutoff of 600 eV or four k-points moved r²SCAN's shifts by at most 0.01 eV, or 2% of their mean size. Between gases, such shifts were within about 5% of those of PySCF with all electrons, though each metal had only two or three gases. No larger cell was tried, and no second code has repeated a film.", "lab_check": "Against hydroxyls' measured O 1s shifts in eight crystalline hydroxides and oxyhydroxides, r²SCAN's were 14% (0.16 eV) off on average, mostly too small, which passes our bar of 25%. LAK's and HSE06's were 12% off. In amorphous InGaZnO₄, ZnGa₂O₄ and ZnAl₂O₄, seven separations of O 1s from a metal's line, less the same in that metal's own oxide, were 92% (0.23 eV) off in r²SCAN, which misses that bar, though the sources themselves scatter by 0.1 to 0.3 eV. The shifts of metal–metal bonds in GaSe and InSe had the right sign and were 33% too small, but are too few for a test. No shift at a vacancy or a hydride was checked.", "series": "XPS shifts: single H atoms in oxygen vacancies in amorphous In–Ga–Zn oxide (In:Ga:Zn = 3:2:1)", "cell": {"name": "cell 6, site 118", "atoms_with_no_defect": "In36 Ga24 Zn12 O102", "side_Å": 13.09, "film's_density_g/cm³": 6.15}, "charge": "−1", "hydrogen_is": "H on metal", "metals_about_the_vacant_site_in_the_perfect_film": "GaZn3", "atoms_within_4_Å_of_the_defect_or_described_below,_by_their_numbers_in_this_cell,_xyz_in_Å": "the vacant site: 0.52 0.00 3.43; H 173: 0.00 0.00 0.00; Zn 60: 0.99 1.04 2.49; Ga 54: 1.49 -0.45 -0.23; Ga 39: 1.95 -0.29 4.23; Zn 69: -1.70 -0.24 -0.78; Zn 62: -0.96 -1.19 2.68; O 133: -2.05 -0.32 1.26; O 73: -1.67 -0.29 4.51; O 113: 2.32 0.65 1.03; O 158: 1.78 0.04 -2.03; O 79: -0.98 -1.99 -1.57; O 120: -0.49 2.01 1.79; O 87: -1.08 0.76 -2.45; O 92: 0.34 -2.28 1.78; O 172: 1.37 -0.62 6.05; O 99: 1.81 -2.26 -0.54; O 109: 2.81 -1.89 3.93; Ga 40: -2.23 1.51 1.57; O 163: 1.58 3.01 3.21; O 125: 3.15 1.12 5.02; In 8: -0.72 -0.75 6.39; In 32: -0.10 -3.33 -0.07; In 13: -0.10 -0.99 -3.25; Ga 36: -2.33 1.53 4.83; In 19: 0.88 1.82 -2.97; O 142: -3.00 2.00 -0.06; In 14: 1.78 -3.39 2.87; Ga 38: 2.36 2.84 4.84; O 167: -1.20 3.08 4.79; O 117: 1.54 3.10 -1.53; O 159: -3.55 -1.16 -0.78; O 156: -2.43 -2.56 2.86", "about_this_form": ["Its H is bonded as at charge +1, and metals nearby trap the two further electrons. Except in Ga-rich films with no In, such forms nearly always lie over their site's form at +1 in HSE06, even with the Fermi level at the conduction edge."], "atoms": [{"line": "O 1s of atom 73", "is": "the most changed O within 4 Å", "neighbours_(and_how_many_O_each_metal_has)": "Ga at 1.97 Å (5 O), In at 2.15 Å (6 O), Zn at 2.16 Å (4 O), Ga at 2.27 Å (5 O)", "from_the_defect_Å": 2.45, "in_the_perfect_film": "Ga at 1.89 Å (5 O), Ga at 1.91 Å (5 O), In at 2.08 Å (6 O)", "moved_from_there_Å": 0.61, "initial-state_shift_in_r²SCAN_eV": 0.23, "of_which_the_change_from_the_perfect_film_eV": 0.46, "shift_with_the_hole_eV": {"r²SCAN": -0.01, "LAK": -0.01, "HSE06": -0.02}}, {"line": "Ga 2p of atom 54", "is": "the nearest metal to an H on metal", "neighbours": "O at 1.86, 1.87 and 1.88 Å; H at 1.57 Å; nearest metal Zn at 3.15 Å", "from_the_defect_Å": 1.57, "in_the_perfect_film": "O at 1.84, 1.85, 1.87 and 1.88 Å; nearest metal Zn at 2.82 Å", "moved_from_there_Å": 0.15, "initial-state_shift_in_r²SCAN_eV": -0.04, "of_which_the_change_from_the_perfect_film_eV": 0.01, "shift_with_the_hole_eV": {"r²SCAN": -0.24, "LAK": -0.25, "HSE06": -0.24}}, {"line": "Ga 2p of atom 39", "is": "a metal with a share of the trapped electrons", "neighbours": "O at 1.84, 1.93 and 2.01 Å; nearest metal Zn at 2.39 Å", "from_the_defect_Å": 1.67, "in_the_perfect_film": "O at 1.80, 1.80, 1.89 and 1.89 Å; nearest metal Zn at 3.16 Å", "moved_from_there_Å": 0.18, "s_electrons_gained_in_r²SCAN": 0.13, "initial-state_shift_in_r²SCAN_eV": 0.12, "of_which_the_change_from_the_perfect_film_eV": 0.14, "shift_with_the_hole_eV": {"r²SCAN": -0.34, "LAK": -0.36, "HSE06": -0.37}}, {"line": "Zn 2p of atom 60", "is": "a metal with a share of the trapped electrons", "neighbours": "O at 1.91, 2.01 and 2.17 Å; nearest metal Ga at 2.39 Å", "from_the_defect_Å": 1.48, "in_the_perfect_film": "O at 1.90, 1.93, 1.96, 2.17 and 2.33 Å; nearest metal Zn at 2.79 Å", "moved_from_there_Å": 0.65, "s_electrons_gained_in_r²SCAN": 0.09, "initial-state_shift_in_r²SCAN_eV": 0.86, "of_which_the_change_from_the_perfect_film_eV": 1.16, "shift_with_the_hole_eV": {"r²SCAN": 0.11, "LAK": 0.06, "HSE06": 0.07}}], "other_atoms_within_4_Å": {"columns": "the atom (and its neighbours), its distance from the defect in Å, its initial-state shift in r²SCAN, and the change in that from the perfect film, in eV", "rows": ["Zn 69 (4 O and 1 H, was 5 O) 1.88 0.18 0.67", "Zn 62 (4 O) 2.04 0.18 0.51", "O 133 (InGaZn2, was GaZn3) 2.42 -0.32 0.00", "O 113 (Ga2Zn) 2.62 0.18 -0.10", "O 158 (In3Ga) 2.70 0.02 -0.27", "O 79 (In3Zn) 2.72 -0.02 0.20", "O 120 (InGaZn) 2.74 -0.25 -0.15", "O 87 (In3Zn) 2.78 -0.07 0.12", "O 92 (In2Zn) 2.81 -0.54 0.27", "O 172 (In2Ga2) 2.82 0.54 -0.04", "O 99 (In2Ga) 2.94 -0.23 -0.07", "O 109 (In2Ga) 3.01 -0.17 -0.21", "Ga 40 (4 O) 3.12 -0.49 -0.21", "O 163 (In2GaZn) 3.20 0.52 -0.10", "O 125 (In2Ga2) 3.27 0.66 0.00", "In 8 (6 O) 3.29 0.49 0.17", "In 32 (6 O) 3.33 0.24 0.22", "In 13 (6 O) 3.40 0.13 0.11", "Ga 36 (5 O) 3.53 -0.13 0.16", "In 19 (5 O, was 6 O) 3.59 0.17 0.02", "O 142 (InGa2, was InGaZn) 3.60 0.05 0.37", "In 14 (5 O) 3.66 -0.29 0.11", "Ga 38 (4 O) 3.67 0.26 -0.09", "O 167 (In2Ga2, was InGa2) 3.78 -0.23 0.10", "O 117 (InGaZn) 3.78 0.45 0.05", "O 159 (In3Zn) 3.81 -0.47 -0.14", "O 156 (InGaZn) 3.94 -0.39 -0.39"]}, "initial-state_shifts_in_r²SCAN_of_the_cell's_101_O": {"mean_change_from_the_perfect_film_of_the_18_within_4_Å_eV": 0.01, "greatest_eV": {"here": 0.66, "at_the_same_sites_in_the_perfect_film": 0.77}, "number_over_+0.8_eV": {"here": 0, "at_the_same_sites_in_the_perfect_film": 0}}, "rough_addition_to_the_shifts_beside_the_defect_if_it_were_alone,_with_no_background_or_free_carriers,_as_a_point_charge_in_the_film's_calculated_static_permittivity_eV": -0.18, "mean_seconds_for_one_hole_on_16_vCPUs,_with_the_last_two_starting_from_r²SCAN's_orbitals": {"the start in PBEsol": 314, "r²SCAN": 475, "LAK": 571, "HSE06": 3136}, "run_times": ["r²SCAN ground state, with core levels and field gradients, in VASP, 2 runs (174 atoms): 574 to 879 s each on 16 vCPUs (AMD EPYC, Intel Xeon).", "single points with a core hole in r²SCAN, then LAK, then HSE06, in VASP, 4 runs (174 atoms): 3,429 to 5,353 s each on 16 vCPUs (AMD EPYC, Intel Xeon).", "LAK ground state, with core levels and field gradients, in VASP (174 atoms): 1,108 s on 16 vCPUs (Intel Xeon).", "HSE06 ground state, with core levels and field gradients, in VASP (174 atoms): 2,395 s on 16 vCPUs (Intel Xeon)."]}